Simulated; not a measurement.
{"formula": "Sc2ZrAu2", "space_group": "P4/mbm", "property": "optical response and colour of a metal", "method": {"name": "r²SCAN", "program": "dft", "known_error": "In our tests on 21 metals, its reflectance near 633 nm missed the measured one by 4 percentage points in the median, but by 19 to 28 in copper, TiN and AuAl₂, and in an earlier test by 38 in VN."}, "notes": ["The spectrum is that of independent particles, without local fields or spin–orbit coupling. The free electrons' damping isn't calculated, but taken as 0.1 eV. The transitions between bands are smeared by 0.1 eV, and their lifetimes, which would smooth peaks and dips, are left out.", "A reflectance is a flat surface's at normal incidence, and the colour is that of its mirror reflection in daylight. They and ε are means over polarisations. The film is free-standing and has that mean ε, and the sunlight is AM1.5G. The sphere is far smaller than the wavelength, and a value for a range is a mean over photon energy. The dip is the lowest clear local minimum from 390 to 750 nm, and its place is only rough.", "r²SCAN puts the filled d bands of Au too high, so any transitions from them begin too low, in a true metal by some tenths of an eV.", "The lowest plasmon is taken as the first energy at which ε₁ rises through zero with an ε₂ under 2, or under 5 if that zero is sharp. The strongest peak of energy loss can lie far higher. Over 8 eV ε₁ often grazes zero, so the plasmon can be many eV wide, and another zero could have counted. Its energy hasn't been tested against measurement."], "structure": {"cell": {"a": 7.787, "c": 3.406}, "sites": [["Sc", "4g", 0.1642, 0.6642, 0], ["Zr", "2b", 0, 0, 0.5], ["Au", "4h", 0.3663, 0.8663, 0.5]], "relaxed_in": "r²SCAN", "starting_structure": "a calculated one from the Alexandria database"}, "values": {"unscreened_plasma_energy_of_free_electrons_eV": 2.36, "least_unscreened_plasma_energy_over_polarisations_eV": 2.28, "polarisation_of_plasmon_and_onset": "none, as they are those of the mean ε", "lowest_plasmon_eV": 13.2, "interband_onset_eV": null, "reflectance_percent": {"450 nm": 40, "550 nm": 58, "633 nm": 60, "650 nm": 60}, "permittivity_at_633_nm": {"ε1": -6.3, "ε2": 17}, "dip_in_reflectance": {"wavelength_nm": 390, "reflectance_percent": 38}, "interband_ε2": {"0.5 eV": 66, "0.75 eV": 60, "1 eV": 50, "1.25 eV": 41, "1.5 eV": 32, "2 eV": 17, "3 eV": 9.3, "5 eV": 4.9}, "plasmonic_quality_−ε1/ε2_at_633_nm": 0.37, "colour_CIELAB": {"L*": 80, "a*": -3, "b*": 15, "C*": 15}, "sunlight_absorbed_by_an_opaque_piece_percent": 39, "daylight_through_a_10_nm_film_percent": 31, "width_of_hyperbolic_range_eV": 0.0, "absorption_of_a_small_sphere_in_water_um2_per_um3": {"400 to 700 nm": 23, "700 to 1350 nm": 4.2}, "mean_interband_ε2_from_800_to_2500_nm": 49}, "ground_state": {"method": "r²SCAN", "program": "dft", "energy_above_hull_meV_per_atom": 66, "magnetic_order": "none"}, "notes_on_the_results": {"notes": ["The free electrons' plasma energy is 2.36 eV (2.3 across c and 2.5 along c). The mean ε₁ first rises through zero at 0.27 eV, but with an ε₂ of 112 that is too damped to count as a plasmon. The lowest zero that is sharp, or has little loss, is the plasmon at 13.20 eV.", "Up to 8 eV, the mean ε₂ of the transitions between bands has local peaks of 11 at 3.4 eV and 9.2 at 6.2 eV. It is already over 1 at 0.3 eV, the lowest energy that is looked at, so no onset is given. A clear window, in which it stays under 1 just above the plasmon, is looked for only where the plasmon lies under 5 eV.", "At 633 nm, depending on the polarisation, it reflects 59% across c and 61% along c, a contrast of 2 points.", "Between 0.5 and 5 eV, a small sphere of it in water absorbs with its most prominent peak at 4.72 eV, where its cross-section for each volume is 61 μm² per μm³ and ε is −1.8 + 6.5i for the polarisation that absorbs most. The sphere's plasmon needs ε₁ near −3.5 and a small ε₂.", "From 4.25 eV to 5.18 eV, ε₁ is negative for one polarisation and positive for another, and that is the widest of several such stretches. But to count as hyperbolic it has to be larger in size than ε₂ in both, and no such range is 0.05 eV wide. Within that stretch it comes nearest at 4.84 eV, where ε is 1.6 + 4.7i across c and −1.8 + 6.1i along c."]}, "run_times": {"this_property": ["r²SCAN single point with independent-particle optics (10 atoms, 288 k-points, 144-point k-mesh for the optics, 164 bands, k·p interpolation between the k-points): 3.5 min on 4 vCPUs (Intel Xeon)."]}}